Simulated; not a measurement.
{"formula": "YbUPo4", "space_group": "Imm2", "property": "magnetic ground state among collinear orders", "method": {"name": "r²SCAN+rVV10", "program": "dft", "known_error": "On compounds of Ce, Yb and the actinides in our tests, it told rightly whether a magnet has a net moment or is an antiferromagnet in 29 of 41, and gave moments to 30 of 43 that have no magnetic order."}, "notes": ["The moments are spins alone, and a site's is that within a sphere whose radius is about 0.4 of its atom's shortest bond.", "Nearly all the compounds of Po from which the hull is built are copies of like elements' compounds, so a missing competing phase is likelier than usual.", "r²SCAN binds trivalent Yb too weakly, by about 0.6 eV for each Yb atom beyond its usual error, and divalent YbCl₂ by 0.4, in our tests against measurement. It also puts Yb's filled 4f levels too high, which narrows the gap of a compound of divalent Yb or closes it.", "A partly filled 5f shell has several states in r²SCAN, and a calculation can end in one that is up to 0.1 eV per atom above the lowest, with another gap and another ranking of the magnetic orders. In our tests, r²SCAN's volumes for metals with moments on uranium ran from 4% too small to 7% too large.", "The moments on uranium are the spins alone, without the orbital moment, which opposes the spin and is usually as large or larger. The real moments on uranium, and their order, may be quite different, and in many such metals they vanish.", "Spin–orbit coupling, which is left out, splits the 5f bands of uranium, and DFT can miss strong correlation in them, so the real states at the Fermi level may be quite different.", "r²SCAN+rVV10 can give a metal moments that are too large, or that the real one lacks, and can choose the wrong order."], "caution": "Some of these results are doubtful; see the notes after them.", "structure": {"cell": {"a": 4.324, "b": 6.333, "c": 14.592}, "sites": [["Yb", "2a", 0, 0, 0], ["U", "2a", 0, 0, 0.2814], ["Po", "2b", 0, 0.5, 0.3446], ["Po", "2b", 0, 0.5, 0.9397], ["Po", "4d", 0, 0.2539, 0.6468]], "relaxed_in": "r²SCAN+rVV10", "starting_structure": "a guess, made by putting other elements into another crystal's structure, with its cell estimated from like compounds, by learned potentials and a fit to DFT's volumes"}, "values": {"magnetic_order": "antiferromagnetic", "kind_of_order_is_decided_in_this_method": false, "net_moment_μB_per_formula_unit": 0.0, "site_moments_μB": {"Yb": [0.36, -0.36], "U": [2.26, -2.26]}, "list_of_orders": [{"order": "spins opposed in all of the U–U pairs at 4.31 Å, all at 6.34 Å, none of the U–Yb pairs at 4.09 Å and half at 5.00 Å", "energy_meV_per_magnetic_atom": -6.7}, {"order": "parallel spins", "energy_meV_per_magnetic_atom": 0}, {"order": "spins opposed in none of the U–U pairs at 4.31 Å, none at 6.34 Å, none of the U–Yb pairs at 4.09 Å and all at 5.00 Å", "energy_meV_per_magnetic_atom": 1.9}]}, "ground_state": {"method": "r²SCAN+rVV10", "program": "dft", "energy_above_hull_meV_per_atom": 39}, "notes_on_the_results": {"notes": ["By their coarse meshes of k-points, the list's energies can be several meV off.", "Two compounds that might be among its lowest competing phases, U₁₁Po₂₀ (structure by analogy, space group P4, with 31 atoms in its primitive cell) and U₃Po₅ (structure by analogy, space group Pnma, with 32 atoms in its primitive cell), went uncalculated, so the energy above the hull may be too low.", "The magnetic order is undecided, since the lowest states are too close to rank with confidence. One of them has a net moment of 2.5 μB per formula unit, and the values are for another. Spins are opposed in all of the U–U pairs at 4.32 Å. The spins form alternating (110) layers, 3.6 Å apart.", "This is the lowest state found from eight collinear starts. The list's distances and energies, per U, are from rougher runs with fewer k-points, on the structure relaxed from parallel spins. The order that ends lowest has all of U–U at 4.31 Å, all at 6.34 Å, all of U–Yb at 4.09 Å and half at 5.00 Å opposed. With the two compared states relaxed and with the full k-points, this state lies 3.1 meV per U below parallel spins. The list leaves out further states, from +3.9 up.", "Its bands and formation energy have no values with spin–orbit coupling, since the further runs for that didn't find the crystal's magnetic state again.", "The sizes of their spin moments in μB with the coupling, and in brackets without it, are: Yb 0.17 (0.35), U 2.14 (2.27)."]}}